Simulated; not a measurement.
{"formula": "KSb(CO3)2", "space_group": "C2/c", "property": "spin–orbit splittings at the band edges", "method": {"name": "r²SCAN with spin–orbit coupling", "program": "dft", "known_error": "In our tests on 11 semiconductors with no atom heavier than tellurium, r²SCAN's split-off energies were typically 5% under the measured ones (in Carrier and Wei, arXiv:cond-mat/0403409), while its gaps are usually too narrow, and its spin splittings have had only one test against measurement (Sakano et al., arXiv:1205.3005)."}, "notes": ["The bands, and so the gap, were made self-consistent with spin–orbit coupling, with no atom moved.", "The crystal has an inversion, which with time reversal keeps every level twofold, so no band's spins are split.", "Coordinates of k are in the reciprocal axes of the conventional cell.", "The remaining notes are on the crystal's structure and ground state.", "The gap in r²SCAN is typically 20 to 30% too narrow, by our tests."], "structure": {"cell": {"a": 9.124, "b": 10.011, "c": 7.429, "beta": 117.24}, "sites": [["K", "4e", 0, 0.1402, 0.25], ["Sb", "4e", 0, 0.5736, 0.25], ["C", "8f", 0.2207, 0.3903, 0.2958], ["O", "8f", 0.0742, 0.4073, 0.1324], ["O", "8f", 0.1937, 0.2095, 0.6785], ["O", "8f", 0.2462, 0.0114, 0.5763]], "relaxed_in": "r²SCAN", "starting_structure": "a guess, made by putting other elements into a known structure and scaling its cell"}, "values": {"r²SCAN_gap_without_the_coupling_eV": 4.89, "r²SCAN_gap_with_the_coupling_eV": 4.82, "valence_top_at": "zone-boundary point k = (0, 1, 0)", "conduction_bottom_at": "zone-boundary point k = (0, 1, 0)", "valence_spin_splitting_meV": 0, "valence_spin_splitting_coefficient_α_eV_Å": 0, "conduction_spin_splitting_meV": 0, "conduction_spin_splitting_coefficient_α_eV_Å": 0}, "ground_state": {"method": "r²SCAN", "program": "dft", "energy_above_hull_meV_per_atom": 28, "magnetic_order": "none"}, "notes_on_the_results": {"notes": ["Without the coupling, neither edge is a threefold level that lies clear of the other bands, so no split-off energy is given."]}, "run_times": {"this_property": ["r²SCAN+SOC single point with band energies (20 atoms, 36 k-points, with a search for the band edges over many further k-points): 19 s on 16 vCPUs (Intel Xeon)."]}}